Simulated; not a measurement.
{"formula": "IO2F", "space_group": "P2_12_12_1", "property": "dielectric response", "method": {"name": "r²SCAN perturbation theory for the field, and r²SCAN+rVV10 finite displacements for the vibrations, at 0 K", "program": "dft", "known_error": "In our tests against measurements, in r²SCAN, electronic permittivities of main-group and closed-shell compounds were typically 4% too high (65 crystals), and static ones under 20 were 4% off (85, mostly measured at room temperature)."}, "notes": ["The indices and the reflectance, at normal incidence, hold well below the gap and above the vibrations, and the polarisability is by Clausius and Mossotti's relation. A single permittivity is a mean over directions, and the single index and the reflectance follow from the mean electronic permittivity. The principal indices are listed lowest first, and the birefringence is their spread.", "Tensors have x along a and y in the plane of a and b, and a Born tensor is that of the atom at its site's listed position, with a row for each direction of the field. An element's sites are numbered in the structure's order.", "The listed frequencies are harmonic, at Γ and transverse, with each degenerate set given once. Stability away from Γ wasn't calculated.", "The static permittivity is for a cell that keeps its shape, so it leaves out any part from a piezoelectric strain.", "The values leave out spin–orbit coupling.", "The remaining notes are on the crystal's structure and ground state.", "The gap of a halide in r²SCAN+rVV10 is typically 25 to 35% too narrow, by our tests.", "With spin–orbit coupling a gap in r²SCAN+rVV10 is usually too narrow, so it needn't be nearer the real one than the gap without."], "structure": {"cell": {"a": 5.341, "b": 5.613, "c": 7.572}, "sites": [["I", "4a", 0.2092, 0.1071, 0.1677], ["O", "4a", 0.0696, 0.4479, 0.2567], ["O", "4a", 0.1031, 0.1682, 0.9488], ["F", "4a", 0.1313, 0.1793, 0.5808]], "relaxed_in": "r²SCAN+rVV10", "starting_structure": "a measured one from the Crystallography Open Database"}, "values": {"static_permittivity": 11.5, "electronic_permittivity": 4.11, "ionic_permittivity": 7.4, "refractive_index": 2.03, "principal_refractive_indices": [1.924, 2.03, 2.125], "birefringence": 0.201, "reflectance_below_the_gap": 0.115, "electronic_polarisability_Å3_per_formula_unit": 6.9, "static_permittivity_tensor": [[8.57, 0, 0], [0, 14.4, 0], [0, 0, 11.6]], "electronic_permittivity_tensor": [[3.7, 0, 0], [0, 4.52, 0], [0, 0, 4.12]], "born_charges_e": [{"site": "I", "mean": 5.09, "tensor": [[4.26, -0.88, -0.31], [0.73, 5.96, 0], [-1.24, -0.11, 5.04]]}, {"site": "O1", "mean": -2.06, "tensor": [[-1.75, 1.09, 0.27], [1.99, -3.1, -0.92], [1.15, -1.33, -1.32]]}, {"site": "O2", "mean": -1.82, "tensor": [[-1.53, 0.44, -0.26], [0.38, -1.2, 0.39], [-0.61, 0.11, -2.74]]}, {"site": "F", "mean": -1.21, "tensor": [[-0.98, 0.97, -0.25], [0.43, -1.65, 0.49], [-0.07, 0.31, -0.99]]}], "infrared_active_frequencies_cm-1": [71, 116, 125, 129, 131, 134, 148, 151, 157, 187, 188, 212, 220, 222, 236, 249, 292, 327, 344, 345, 350, 370, 377, 409, 499, 513, 531, 647, 690, 757, 799, 816, 849], "permittivity_that_each_adds": [1.06, 0.38, 0.17, 0.17, 0.08, 0.01, 0.05, 0.32, 0.06, 0.34, 0.11, 0.01, 0.01, 0.0, 0.02, 1.75, 0.57, 0.04, 0.12, 0.0, 0.24, 0.05, 0.13, 0.0, 0.1, 0.53, 0.17, 0.31, 0.41, 0.07, 0.06, 0.05, 0.01], "other_optical_frequencies_cm-1": [70, 94, 125, 137, 189, 200, 247, 322, 335, 515, 645, 773], "highest_polar_longitudinal_frequency_cm-1": 856}, "ground_state": {"method": "r²SCAN+rVV10", "program": "dft", "energy_above_hull_meV_per_atom": 0, "magnetic_order": "none"}, "notes_on_the_results": {"notes": ["Of the 7.40 that the ions add to the mean permittivity, 1.75 comes from the vibration at 249 cm⁻¹ (kinetic energy 75% O and 15% I) and 1.06 from that at 71 cm⁻¹ (76% I, 13% F and 11% O). The polar vibrations' mean frequency, weighted by what each adds and taken over inverse squares, is 147 cm⁻¹.", "The lowest optical vibration's kinetic energy is 80% I and 11% F, and the highest one's 89% O and 11% I.", "The remaining notes are on the crystal's structure and ground state.", "An estimate puts this formula's other structure higher. It rests on a stored DFT result in the DFT code's r²SCAN, shifted by a fit to the scale of the DFT code's r²SCAN+rVV10. Only the shift depends on a structure that a learned potential relaxed."]}, "run_times": {"this_property": ["r²SCAN+rVV10 finite-difference Γ-point phonons with their ground state (16 atoms, 36 k-points): 71 s on 16 vCPUs (AMD EPYC).", "r²SCAN DFPT permittivity and Born charges with their ground state (16 atoms, 36 k-points, further k-points of its own for the field's response): 16 s on 16 vCPUs (AMD EPYC).", "Together these used 23 vCPU-minutes."]}}